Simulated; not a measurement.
{"formula": "Y8Ge3BiTe4", "space_group": "R-3m", "property": "optical response and colour of a metal", "method": {"name": "r²SCAN+rVV10", "program": "dft", "known_error": "In our tests on 21 metals, its reflectance near 633 nm missed the measured one by 4 percentage points in the median, but by 19 to 28 in copper, TiN and AuAl₂, and in an earlier test by 38 in VN."}, "notes": ["The spectrum is that of independent particles, without local fields or spin–orbit coupling. The free electrons' damping isn't calculated, but taken as 0.1 eV. The transitions between bands are smeared by 0.1 eV, and their lifetimes, which would smooth peaks and dips, are left out.", "A reflectance is a flat surface's at normal incidence, and the colour is that of its mirror reflection in daylight. They and ε are means over polarisations. The film is free-standing and has that mean ε, and the sunlight is AM1.5G. The sphere is far smaller than the wavelength, and a value for a range is a mean over photon energy. The dip is the lowest clear local minimum from 390 to 750 nm, and its place is only rough.", "The lowest plasmon is taken as the first energy at which ε₁ rises through zero with an ε₂ under 2, or under 5 if that zero is sharp. The strongest peak of energy loss can lie far higher."], "values": {"unscreened_plasma_energy_of_free_electrons_eV": 2.7, "least_unscreened_plasma_energy_over_polarisations_eV": 2.63, "polarisation_of_plasmon_and_onset": "none, as they are those of the mean ε", "lowest_plasmon_eV": 0.7, "interband_onset_eV": null, "width_of_clear_window_above_plasmon_eV": 0.23, "reflectance_percent": {"450 nm": 33, "550 nm": 37, "633 nm": 40, "650 nm": 40}, "permittivity_at_633_nm": {"ε1": 7.6, "ε2": 12}, "dip_in_reflectance": {"wavelength_nm": 420, "reflectance_percent": 32}, "interband_ε2": {"0.5 eV": 0.56, "0.75 eV": 0.19, "1 eV": 1.7, "1.25 eV": 8.1, "1.5 eV": 12, "2 eV": 12, "3 eV": 8.1, "5 eV": 10}, "colour_CIELAB": {"L*": 67, "a*": 2, "b*": 5, "C*": 5}, "sunlight_absorbed_by_an_opaque_piece_percent": 63, "daylight_through_a_10_nm_film_percent": 39, "width_of_hyperbolic_range_eV": 0.0, "absorption_of_a_small_sphere_in_water_um2_per_um3": {"400 to 700 nm": 14, "700 to 1350 nm": 3.7}, "mean_interband_ε2_from_800_to_2500_nm": 4.5}, "structure": {"cell": {"a": 8.568, "c": 21.247}, "sites": [["Y", "6c", 0, 0, 0.2399], ["Y", "18h", 0.1595, 0.8405, 0.0918], ["Ge", "9d", 0.5, 0, 0.5], ["Bi", "3b", 0, 0, 0.5], ["Te", "3a", 0, 0, 0], ["Te", "9e", 0.5, 0, 0]], "relaxed_in": "r²SCAN+rVV10", "starting_structure": "a calculated one from the Alexandria database"}, "ground_state": {"method": "r²SCAN+rVV10", "program": "dft", "energy_above_hull_meV_per_atom": 3, "magnetic_order": "none"}, "notes_on_the_results": {"notes": ["The free electrons' plasma energy is 2.70 eV (2.7 across c and 2.6 along c). With the transitions between bands, the lowest plasmon lies at 0.70 eV, where the mean ε₁ rises through zero and ε₂, with the free electrons' part, is 2.3. With such a loss a zero counts only if its width is under a fifth of its energy, and this one's width is 0.09 eV, which depends on the assumed damping.", "Up to 8 eV, the mean ε₂ of the transitions between bands has local peaks of 13 at 1.6 eV and 11 at 4.8 eV. It is already over 1 at 0.3 eV, the lowest energy that is looked at, so no onset is given. But it falls under 1 higher up. Counting only energies below 5 eV, it stays there longest from 0.44 eV, and that stretch ends at 0.93 eV. It stays under 1 from the plasmon up to 0.93 eV, which is a clear window of 0.23 eV.", "Between 0.5 and 5 eV, a small sphere of it in water absorbs with its most prominent peak at 0.64 eV, where its cross-section for each volume is 23 μm² per μm³ and ε is −2.9 + 2.7i for the polarisation that absorbs most. By 5 eV that cross-section has risen further, to 44. The sphere's plasmon needs ε₁ near −3.5 and a small ε₂.", "From 5.17 eV to 5.62 eV, ε₁ is negative for one polarisation and positive for another. But to count as hyperbolic it has to be larger in size than ε₂ in both, and no such range is 0.05 eV wide. Within that stretch it comes nearest at 5.36 eV, where ε is −1.0 + 9.7i across c and 0.85 + 8.1i along c."]}, "run_times": {"this_property": ["r²SCAN+rVV10 single point with independent-particle optics (16 atoms, 5×5×5 k-mesh, 270 bands, k·p interpolation between the k-points): 39 s on 16 vCPUs (AMD EPYC)."]}}